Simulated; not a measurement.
{"material": "Two layers of SnS₂, antiparallel, at +4% biaxial strain", "series": ["Two layers of SnS₂, antiparallel: the biaxial strain changes"], "method": "Plane-wave PAW DFT in VASP, with static nuclei and a dipole correction, for a free-standing stack. It's relaxed in r²SCAN+rVV10 at 380 eV and 12×12 k-points, and again in each of rev-vdW-DF2, optB86b-vdW and LDA, on that method's own lattice. The lattice is the lone layer's, with the stated strain (positive is tensile). HSE06-D3(BJ) gives single points on the r²SCAN+rVV10 structures, at 350 eV and 9×9 k-points. Levels are generalised Kohn–Sham ones, on the mesh and the lines of symmetry, or for HSE06 on its mesh and at the main method's edges and valleys. Spin–orbit coupling is left out unless it's named, and starts with spin were tried in r²SCAN+rVV10. Each layer's type of structure is assumed, and it may never have been made in that form. The whole upper layer is shifted along the cell's long diagonal, and at each shift only its mean place in the plane is held. Each stacking keeps its symmetry, which in the hollows is threefold. Barriers and stresses are read from a Fourier series through those energies and slopes. Real bilayers switch by moving their walls, so the barrier gives no coercive field. The FFT grids are set by hand, so that compared runs share them, and VASP warns wherever one is under its accurate size.", "definitions": "In the eclipsed stacking the facing anions lie over each other, and the hollow ones are a third and two thirds of the cell's long diagonal from it. A stacking's letters are its planes' sites from the bottom, with capitals for the anions and a space between layers. Two layers are parallel if the sites run the same way from the first plane of each to its second. The binding energy is against the layers alone on the same lattice, per area of one interface, and a spacing is between the facing planes of atoms. The potential's step is the electrostatic potential in the vacuum above less that below, and so is positive where the dipole points up. An electron's vacuum level is that much higher below than above. The polarisation is the dipole per area, which is ε₀ times the step. The moved electrons are those that cross the middle of a gap as the layers are put together.", "known_errors": ["Against measurements, r²SCAN+rVV10's mean absolute error, as a share of their mean, is 16% for the steps of BN's and four dichalcogenides' parallel stacks of 2 to 6 layers (chiefly Wang et al., arXiv:2108.07659, and Cao et al., arXiv:2407.20303; 14 values, mostly too low; 18% in changes between like cases, with 13 of 16 the right way; mark met); 2.8% for a BN bilayer's steps up to 1.7 GPa (arXiv:2609.30491; 5 values, mostly too high; 13% in changes between like cases, with 10 of 10 the right way; mark met); 6% for the splittings at K between the layers of WSe₂ (2 values; 36% in changes between like cases, with 1 of 1 the right way; mark met); 7% for bilayers' shear modes (10 values, mostly too low; 29% in changes between like cases, with 4 of 4 the right way; mark met); 6% for their breathing modes (7 values, mostly too low; 48% in changes between like cases, with 5 of 5 the right way; mark met); 51% for a shear wall's width in WS₂ (Weston et al., arXiv:1911.12664, who don't define it; 1 value, too high; mark missed); 0.3% for hexagonal layers' lattice constants, against their bulk crystals' (11 values, mostly too high; 2.2% in changes between like cases, with 53 of 53 the right way; mark met); 1.6% for the distances between layers' middles, against their bulk crystals' (13 values, mostly too high; 3.4% in changes between like cases, with 67 of 67 the right way; mark met). The marks are our own, and were set beforehand.", "Barriers and binding energies weren't checked against measurements. In an early sample of these bilayers, the bridge's energy differs from the RPA's by 6% (40 cases, and 30% at worst) in r²SCAN+rVV10, and by 77% (40 cases, mostly above, and 124% at worst) in HSE06-D3(BJ). Neither the RPA nor HSE06-D3(BJ) has its own spacings, on which that energy depends steeply.", "The LDA has no long-range dispersion. Its binding energies in an early sample of bilayers differ from r²SCAN+rVV10's by 34% (144 cases, mostly below, and 50% at worst).", "In an early sample, Quantum ESPRESSO differs from VASP by 7% (47 cases, mostly below, and at worst −9.9 against +1.9 mV) in the step, and 11% (56 cases, mostly below, and 18% at worst) in the bridge's energy. Each such percentage is the sum of the differences' sizes over the sum of the values'. A later case can differ by more than the sample's worst.", "A Janus layer's own step differs between the codes through Quantum ESPRESSO's potentials, which were made for PBE. In one MoSSe layer its step is 11% under VASP's with PseudoDojo's and 5% over with SG15's, while harder potentials move VASP's by under 2%.", "Band edges and gaps weren't checked against measurements. These methods' gaps, HSE06's included, are usually under a free layer's quasiparticle gap."], "layers_from_the_bottom": [{"layer": "SnS₂", "structure": "octahedral (T)", "r²SCAN+rVV10": {"own_lattice_constant_A": 3.655, "strain_percent": 4.0, "size_of_its_own_step_V": 0.0}}], "symmetry": "The two hollow stackings are each other's mirror images, with the same energy and opposite dipoles. So only the first is listed, and the bridge and the eclipsed stacking have no vertical dipole.", "lattice_constant_A": {"r²SCAN+rVV10": 3.801, "rev-vdW-DF2": 3.823, "optB86b-vdW": 3.816, "LDA": 3.764}, "binding_energy_in_the_lower_hollow_meV_per_A2": {"r²SCAN+rVV10": 15.19, "LDA": 12.24}, "stackings": {"first hollow": {"sites": "AbC AcB", "spacing_A": {"r²SCAN+rVV10": 2.973, "rev-vdW-DF2": 2.817, "optB86b-vdW": 2.826, "LDA": 2.639}, "potential's_step_mV": {"r²SCAN+rVV10": 17.2, "rev-vdW-DF2": 35.5, "optB86b-vdW": 34.0, "LDA": 53.8, "HSE06-D3(BJ)": 13.2}, "upward_force_left_on_the_upper_layer_eV_per_A_per_cell": {"HSE06-D3(BJ)": -0.075}, "electrons_moved_up_1e12_per_cm2": {"r²SCAN+rVV10": [-0.68]}, "rise_of_the_mean_potential_at_the_atoms_between_the_layers_mV": {"r²SCAN+rVV10": 16.8, "rev-vdW-DF2": 35.5, "rev-vdW-DF2 with spin–orbit coupling": 35.7, "optB86b-vdW": 33.4, "LDA": 54.0, "HSE06": 12.0}, "shear_mode_of_rigid_layers_per_cm": {"r²SCAN+rVV10": 21.0, "rev-vdW-DF2": 23.1, "optB86b-vdW": 23.0, "LDA": 26.4}, "breathing_mode_of_rigid_layers_per_cm": {"r²SCAN+rVV10": 32.4, "rev-vdW-DF2": 33.5, "optB86b-vdW": 33.5, "LDA": 37.2}, "gap_eV": {"r²SCAN+rVV10": 1.631, "rev-vdW-DF2": 1.149, "rev-vdW-DF2 with spin–orbit coupling": 1.145, "optB86b-vdW": 1.187, "LDA": 1.079, "HSE06": 2.219}, "valence_and_conduction_edges_against_the_vacuum_above_eV": {"r²SCAN+rVV10": [-7.071, -5.44], "rev-vdW-DF2": [-6.851, -5.701], "rev-vdW-DF2 with spin–orbit coupling": [-6.842, -5.697], "optB86b-vdW": [-6.826, -5.639], "LDA": [-6.732, -5.654], "HSE06": [-7.438, -5.219]}, "their_places": {"r²SCAN+rVV10": ["0.43 of the way from Γ to K, with 50% and 50% on the layers from the bottom", "M, with 35% and 65% on the layers from the bottom"], "rev-vdW-DF2 with spin–orbit coupling": ["0.43 of the way from Γ to K, with 51% and 49% on the layers from the bottom", "M, with 30% and 70% on the layers from the bottom"], "HSE06": ["0.43 of the way from Γ to K, with 49% and 51% on the layers from the bottom", "M, with 38% and 62% on the layers from the bottom"]}}, "bridge": {"sites": "midway between the hollows", "energy_over_the_first_hollow_meV_per_cell": {"r²SCAN+rVV10": 21.65, "LDA": 31.5, "HSE06-D3(BJ)": 30.6}, "spacing_A": {"r²SCAN+rVV10": 3.132, "LDA": 2.831}, "upward_force_left_on_the_upper_layer_eV_per_A_per_cell": {"HSE06-D3(BJ)": -0.071}}, "eclipsed": {"sites": "AbC CbA", "energy_over_the_first_hollow_meV_per_cell": {"r²SCAN+rVV10": 90.03, "optB86b-vdW": 105.31, "LDA": 106.51, "HSE06-D3(BJ)": 131.53}, "spacing_A": {"r²SCAN+rVV10": 3.83, "rev-vdW-DF2": 3.732, "optB86b-vdW": 3.728, "LDA": 3.683}, "upward_force_left_on_the_upper_layer_eV_per_A_per_cell": {"HSE06-D3(BJ)": -0.06}}}, "sliding_between_the_hollows": {"change_in_the_step_from_the_first_to_the_second_mV": {"r²SCAN+rVV10": -34.3, "rev-vdW-DF2": -70.9, "optB86b-vdW": -68.0, "LDA": -107.7, "HSE06-D3(BJ)": -26.4}, "half_the_change_in_polarisation_pC_per_m": {"r²SCAN+rVV10": 0.152, "rev-vdW-DF2": 0.314, "optB86b-vdW": 0.301, "LDA": 0.477, "HSE06-D3(BJ)": 0.117}, "methods_agree_on_that_change's_sign": "yes", "barrier_from_the_lower_hollow_meV_per_cell": {"r²SCAN+rVV10": 21.65, "LDA": 31.5}, "barrier_from_the_lower_hollow_meV_per_A2": {"r²SCAN+rVV10": 1.73, "LDA": 2.567}, "largest_shear_stress_out_of_the_lower_hollow_MPa": {"r²SCAN+rVV10": 400.0, "optB86b-vdW": 467.0, "LDA": 606.0}}, "lone_wall_between_opposite_domains": {"model": "These are worked out from each method's sliding curve and the layer's stiffness, by the continuum Frenkel–Kontorova model of two flat sheets that share the strain, and not from a cell with a wall in it. A shear wall runs along the slip, and a tensile one across it. The width is the slip over its steepest gradient.", "layer's_C11_and_C12_N_per_m": {"r²SCAN+rVV10": [57.3, 12.4], "rev-vdW-DF2": [50.8, 10.3], "optB86b-vdW": [51.7, 10.5], "LDA": [54.3, 10.2]}, "shear_wall's_energy_eV_per_nm": {"r²SCAN+rVV10": 0.724, "rev-vdW-DF2": 0.754, "optB86b-vdW": 0.754, "LDA": 0.868}, "shear_wall's_width_nm": {"r²SCAN+rVV10": 3.12, "rev-vdW-DF2": 2.73, "optB86b-vdW": 2.77, "LDA": 2.52}, "tensile_wall's_energy_eV_per_nm": {"r²SCAN+rVV10": 1.158, "rev-vdW-DF2": 1.194, "optB86b-vdW": 1.194, "LDA": 1.361}, "tensile_wall's_width_nm": {"r²SCAN+rVV10": 4.99, "rev-vdW-DF2": 4.32, "optB86b-vdW": 4.39, "LDA": 3.95}}, "r²SCAN+rVV10_along_the_long_diagonal": {"shift_from_the_eclipsed_stacking_A": [0.0, 1.097, 2.195, 2.743, 3.292], "energy_meV_per_cell": [90.03, 60.91, 0.0, 12.49, 21.65], "spacing_A": [3.83, 3.483, 2.973, 3.058, 3.132], "potential's_step_mV": [0.0, 1.3, 17.2, 10.4, 0.0]}, "r²SCAN+rVV10_structure_in_the_first_hollow": {"cell_A": [[3.2921, -1.9007, 0.0], [3.2921, 1.9007, 0.0], [0.0, 0.0, 23.0]], "fractional_positions": {"S": "0.0000 0.0000 0.3122; 0.6667 0.6667 0.4354; 0.0000 0.0000 0.5646; 0.3333 0.3333 0.6877", "Sn": "0.3333 0.3333 0.3738; 0.6667 0.6667 0.6262"}}, "run_times": ["r²SCAN+rVV10 relaxation in VASP, 8 runs (3 to 6 atoms): 62 to 292 s each on 8 vCPUs (AMD EPYC, Intel Xeon).", "r²SCAN+rVV10 relaxation in VASP, 4 runs (6 atoms): 217 to 401 s each on 16 vCPUs (AMD EPYC, Intel Xeon).", "r²SCAN+rVV10 single point and bands in VASP (6 atoms): 111 s on 16 vCPUs (AMD EPYC).", "r²SCAN+rVV10 single points in VASP (6 atoms): 559 s on 8 vCPUs (AMD EPYC).", "rev-vdW-DF2 relaxation in VASP, 10 runs (3 to 6 atoms): 37 to 229 s each on 8 vCPUs (AMD EPYC, Intel Xeon).", "rev-vdW-DF2 single point and bands in VASP (6 atoms): 92 s on 8 vCPUs (AMD EPYC).", "rev-vdW-DF2 single point and bands with spin–orbit coupling in VASP (6 atoms): 298 s on 16 vCPUs (AMD EPYC).", "rev-vdW-DF2 single points in VASP (6 atoms): 191 s on 8 vCPUs (AMD EPYC).", "optB86b-vdW relaxation in VASP, 10 runs (3 to 6 atoms): 30 to 317 s each on 8 vCPUs (AMD EPYC, Intel Xeon).", "optB86b-vdW single point and bands in VASP (6 atoms): 87 s on 8 vCPUs (Intel Xeon).", "optB86b-vdW single points in VASP (6 atoms): 265 s on 8 vCPUs (AMD EPYC).", "LDA relaxation in VASP, 10 runs (3 to 6 atoms): 16 to 213 s each on 8 vCPUs (AMD EPYC, Intel Xeon).", "LDA single point and bands in VASP (6 atoms): 57 s on 8 vCPUs (Intel Xeon).", "LDA single points in VASP (6 atoms): 162 s on 8 vCPUs (AMD EPYC).", "HSE06-D3(BJ) single point in VASP, 3 runs (6 atoms): 820 to 1,203 s each on 32 vCPUs (AMD EPYC, Intel Xeon).", "r²SCAN+rVV10 single points with spin in VASP (6 atoms): 375 s on 8 vCPUs (AMD EPYC).", "r²SCAN+rVV10 single points of the layers, together and alone, in VASP (6 atoms): 196 s on 8 vCPUs (Intel Xeon)."]}